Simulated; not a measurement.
{"formula": "YPtAuGa2", "space_group": "P4/nmm", "property": "plasma frequency and Fermi velocity", "method": {"name": "r²SCAN", "program": "The DFT code and BoltzTraP2 26.3.1", "known_error": "In our tests on 28 metals, its plasma frequencies missed the measured ones by 13% in the median and were mostly too high, most of all in the magnets Fe and FeSn, at 1.7 and 2.6 times the measured."}, "notes": ["BoltzTraP2 interpolated the bands from 1768 irreducible k-points. The sums over the Fermi surface are at 300 K, without spin–orbit coupling. The plasma frequency is Drude's, unscreened. All electrons are taken to have one mean free path λ, which isn't calculated. Correlations that make electrons heavier are left out."], "structure": {"origin_choice": 2, "cell": {"a": 4.26, "c": 10.482}, "sites": [["Y", "2c", 0.25, 0.25, 0.2614], ["Pt", "2c", 0.25, 0.25, 0.6293], ["Au", "2a", 0.75, 0.25, 0], ["Ga", "2b", 0.75, 0.25, 0.5], ["Ga", "2c", 0.25, 0.25, 0.8591]], "relaxed_in": "r²SCAN", "starting_structure": "a calculated one from the Open Quantum Materials Database"}, "values": {"plasma_frequency_eV": 5.16, "rms_fermi_velocity_1e5_m_per_s": 6.61, "resistivity_times_mean_free_path_1e-16_ohm_m2": 12.8, "lowest_plasma_frequency_eV": 3.27, "highest_plasma_frequency_eV": 5.88, "resistivity_times_mean_free_path_along_best_axis_1e-16_ohm_m2": 9.89, "resistivity_times_mean_free_path_along_worst_axis_1e-16_ohm_m2": 31.9}, "ground_state": {"method": "r²SCAN", "program": "dft", "energy_above_hull_meV_per_atom": 11, "magnetic_order": "none"}, "notes_on_the_results": {"notes": ["The plasma frequency is 5.88 eV in the ab plane and 3.27 along c, with a root mean square of 5.16. On their own k-mesh, these sums have 0.44 states per eV and atom at the Fermi level.", "The resistivity times λ is 9.89 × 10⁻¹⁶ Ω m² in the ab plane and 31.9 along c, with a harmonic mean of 12.8."]}, "run_times": {"this_property": ["r²SCAN single point with band energies (10 atoms, 256 k-points, bands at 50 k-points): 19 s on 4 vCPUs (AMD EPYC).", "r²SCAN single point with band energies, 9 runs (10 atoms, 256 k-points): from 10 s (bands at 126 k-points) to 24 s (bands at 884 k-points) on 16 vCPUs (AMD EPYC), summing to 2.8 min.", "BoltzTraP2, band interpolation and Boltzmann transport, 5 runs (10 atoms, 8 bands): from 7 s (50 irreducible k-points) to 28 s (1,768 irreducible k-points) on 4 vCPUs (AMD EPYC), summing to 59 s.", "Together these used 51 vCPU-minutes."]}}